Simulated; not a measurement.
{"formula": "Bi2MgO5", "space_group": "Cmcm", "property": "Bader charges", "method": {"name": "r²SCAN, with Bader's analysis of the density", "program": "our DFT code", "known_error": "In our tests on over 100 crystals, our DFT code's and VASP's mean charges of an element differed by 0.01 e in the median, and by about 0.3 e at most, in perchlorates, where our DFT code's match a calculation with all the electrons."}, "notes": ["Sites are numbered by element in the order of the structure's list, and are given only where an element's atoms differ by 0.05 e or more.", "A Bader charge is not an oxidation state: in a salt it's usually smaller, and in an alloy it also counts how the atoms share the space.", "Our own script averages the atoms' charges, and gives any maximum of the density on a bond between two like atoms of a non-metal or metalloid to those atoms.", "Electrons between the atoms, as in an electride, count as an atom's unless the density has a maximum there.", "The values leave out spin–orbit coupling."], "caution": "The crystal's structure or ground state is in some doubt; see the notes after the results.", "structure": {"cell": {"a": 4.254, "b": 10.679, "c": 10.881}, "sites": [["Bi", "8f", 0, 0.1384, 0.0722], ["Mg", "4c", 0, 0.8128, 0.25], ["O", "4c", 0, 0.2434, 0.25], ["O", "8f", 0, 0.0559, 0.6143], ["O", "8f", 0, 0.3127, 0.5823]], "relaxed_in": "r²SCAN", "starting_structure": "a calculated one from the Alexandria database"}, "values": {"mean_charges_e": {"Bi": 2.22, "Mg": 1.77, "O": -1.24}, "charges_of_unlike_sites_e": {"O1": -1.29, "O2": -1.24, "O3": -1.22}, "mean_basin_volumes_Å3": {"Bi": 16.2, "Mg": 5.2, "O": 16.9}}, "ground_state": {"method": "r²SCAN", "program": "our DFT code", "energy_above_hull_meV_per_atom": 135, "magnetic_order": "none"}, "notes_on_the_results": {"notes": ["The remaining notes are on the crystal's structure and ground state.", "Another structure of this formula, one from the Materials Project in space group Pbca, lies 101 meV per atom below the crystal.", "By the formula's charges, its Bi has a partly filled s shell, so in the real crystal those ions may split into two valences and open a gap. In our tests BaBiO₃, SrBiO₃ and BiO₂ were metals with one Bi site, but had gaps in lower forms with two."]}, "run_times": {"this_property": ["Our DFT code, r²SCAN single point with Bader charges (16 atoms, 384 k-points): 13 s on 16 vCPUs (AMD EPYC)."]}}